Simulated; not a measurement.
{"formula": "SrCaU2O8", "space_group": "R-3m", "property": "Bader charges", "method": {"name": "r²SCAN, with Bader's analysis of the density", "program": "our DFT code", "known_error": "In our tests on over 100 crystals, our DFT code's and VASP's mean charges of an element differed by 0.01 e in the median, and by about 0.3 e at most, in perchlorates, where our DFT code's match a calculation with all the electrons."}, "notes": ["A Bader charge is not an oxidation state: in a salt it's usually smaller, and in an alloy it also counts how the atoms share the space.", "Our own script averages the atoms' charges, and gives any maximum of the density on a bond between two like atoms of a non-metal or metalloid to those atoms.", "The values leave out spin–orbit coupling.", "The remaining notes are on the crystal's structure and ground state.", "Where empty 5f levels set the gap, that in r²SCAN can be far narrower than a hybrid functional's, and we haven't tested it against measurement.", "With spin–orbit coupling a gap in r²SCAN is usually too narrow, so it needn't be nearer the real one than the gap without."], "values": {"mean_charges_e": {"Sr": 1.64, "Ca": 1.63, "U": 2.99, "O": -1.16}, "mean_basin_volumes_Å3": {"Sr": 15.7, "Ca": 11.4, "U": 13.7, "O": 13.0}}, "structure": {"cell": {"a": 3.898, "c": 36.173}, "sites": [["Sr", "3a", 0, 0, 0], ["Ca", "3b", 0, 0, 0.5], ["U", "6c", 0, 0, 0.2474], ["O", "6c", 0, 0, 0.0721], ["O", "6c", 0, 0, 0.1932], ["O", "6c", 0, 0, 0.302], ["O", "6c", 0, 0, 0.4335]], "relaxed_in": "r²SCAN", "starting_structure": "a calculated one from the Materials Project"}, "ground_state": {"method": "r²SCAN", "program": "our DFT code", "energy_above_hull_meV_per_atom": 1, "magnetic_order": "none"}, "run_times": {"this_property": ["Our DFT code, r²SCAN single point with Bader charges (12 atoms, 256 k-points): 31 s on 4 vCPUs (Intel Xeon)."]}}